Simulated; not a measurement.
{"formula": "Ni2SnTe3", "space_group": "P-3m1", "property": "electric field gradients and quadrupole couplings", "method": {"name": "r²SCAN+rVV10", "program": "our DFT code", "known_error": "In our tests on 74 crystals, 83 quadrupole couplings of various elements lay typically 10% from the measured ones, and within 25% four times in five, though small ones can be far off."}, "notes": ["The gradients are for atoms at rest. Vzz is the tensor's principal value of largest size. A coupling is the size of eQVzz/h, for the isotope's tabulated quadrupole moment Q (Stone, IAEA, INDC(NDS)-0833, 2021). A site's number counts its element's sites in the structure's order.", "Spin–orbit coupling is left out, which can move the gradients at and beside Sn and Te. In our tests it moved some heavy elements' by next to nothing, and Bi's in Bi₂Se₃ by over half."], "caution": "Some of these results are doubtful; see the notes after them.", "structure": {"cell": {"a": 7.64, "c": 5.301}, "sites": [["Ni", "1a", 0, 0, 0], ["Ni", "3e", 0.5, 0, 0], ["Sn", "2d", "1/3", "2/3", 0.2758], ["Te", "6i", 0.1714, 0.8286, 0.7588]], "relaxed_in": "r²SCAN+rVV10", "starting_structure": "a calculated one from the Alexandria database"}, "values": {"sites": {"Ni1": {"Vzz_1e21_V_per_m2": -0.1, "asymmetry": 0.0, "Vzz_axis": "along c", "isotope": "61Ni", "quadrupole_coupling_size_MHz": 0.397, "highest_NQR_line_MHz": 0.198}, "Ni2": {"Vzz_1e21_V_per_m2": -1.1, "asymmetry": 0.54, "Vzz_axis": "towards a neighbouring Sn", "isotope": "61Ni", "quadrupole_coupling_size_MHz": 4.29, "highest_NQR_line_MHz": 2.25}, "Sn": {"Vzz_1e21_V_per_m2": 4.23, "asymmetry": 0.0}, "Te": {"Vzz_1e21_V_per_m2": -7.01, "asymmetry": 0.26}}}, "ground_state": {"method": "r²SCAN+rVV10", "program": "our DFT code", "energy_above_hull_meV_per_atom": 45, "magnetic_order": "none"}, "notes_on_the_results": {"notes": ["At Ni2, a coarser mesh of k-points changes the gradient by 18%.", "By Löwdin's projections, Ni1's d orbitals hold 8.86 electrons, and dxy + dx²−y² − (dxz + dyz)/2 − dz² is −0.05, with z along the axis of Vzz; Ni2's d orbitals hold 8.89 electrons, and dxy + dx²−y² − (dxz + dyz)/2 − dz² is −0.15, with z along the axis of Vzz. These counts move charge from anions to cations, so they compare only between sites with like neighbours, and to about 0.03 electron. A positive imbalance makes Vzz more positive, but uneven p orbitals, which aren't counted, often outweigh it.", "The gradient at Ni1 and Ni2 is less sure than the known error says. In our repeats of gradients over 0.3 × 10²¹ V/m² that passed our other checks, our DFT code's and VASP's sizes differed by over a quarter at 17 of 48 sites of Ni and 12 of 44 of Ir, against 4% of all others.", "At Sn and Te, a coarser mesh of k-points may change the gradient by up to a quarter, or by 0.04 × 10²¹ V/m² where it is small."]}, "run_times": {"this_property": ["Our DFT code, r²SCAN+rVV10 single point with electric field gradients, 2 runs (12 atoms): 17 s (480 k-points) and 19 s (900 k-points) on 16 vCPUs (AMD EPYC).", "Our DFT code, r²SCAN+rVV10 single point (12 atoms, 480 k-points): 22 s on 16 vCPUs (AMD EPYC).", "Together these used 15 vCPU-minutes."]}}